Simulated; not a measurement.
{"formula": "TlV5Se8", "space_group": "Cm", "property": "Bader charges", "method": {"name": "r²SCAN, with Bader's analysis of the density", "program": "our DFT code", "known_error": "In our tests on over 100 crystals, our DFT code's and VASP's mean charges of an element differed by 0.01 e in the median, and by about 0.3 e at most, in perchlorates, where our DFT code's match a calculation with all the electrons."}, "notes": ["Sites are numbered by element in the order of the structure's list, and are given only where an element's atoms differ by 0.05 e or more.", "A Bader charge is not an oxidation state: in a salt it's usually smaller, and in an alloy it also counts how the atoms share the space.", "Our own script averages the atoms' charges, and gives any maximum of the density on a bond between two like atoms of a non-metal or metalloid to those atoms.", "The values leave out spin–orbit coupling.", "The remaining notes are on the crystal's structure and ground state.", "r²SCAN can choose the wrong magnetic order, or give one to a crystal that really has none."], "caution": "The crystal's structure or ground state is in some doubt; see the notes after the results.", "structure": {"cell": {"a": 18.847, "b": 3.663, "c": 8.948, "beta": 105.18}, "sites": [["Tl", "2a", 0, 0, 0], ["V", "2a", 0.1489, 0, 0.4674], ["V", "2a", 0.2003, 0, 0.8307], ["V", "2a", 0.4818, 0, 0.4924], ["V", "2a", 0.7762, 0, 0.1293], ["V", "2a", 0.8431, 0, 0.5043], ["Se", "2a", 0.0646, 0, 0.6443], ["Se", "2a", 0.2543, 0, 0.3269], ["Se", "2a", 0.3263, 0, 0.9931], ["Se", "2a", 0.4067, 0, 0.6799], ["Se", "2a", 0.5727, 0, 0.3102], ["Se", "2a", 0.6512, 0, 0.9732], ["Se", "2a", 0.7325, 0, 0.6436], ["Se", "2a", 0.9154, 0, 0.3141]], "relaxed_in": "r²SCAN", "starting_structure": "a measured one from the Crystallography Open Database"}, "values": {"mean_charges_e": {"Tl": 0.66, "V": 1.37, "Se": -0.94}, "charges_of_unlike_sites_e": {"Se1": -0.94, "Se2": -1.02, "Se3": -0.86, "Se4": -0.9, "Se5": -0.92, "Se6": -0.89, "Se7": -1.02, "Se8": -0.93}, "mean_basin_volumes_Å3": {"Tl": 29.1, "V": 10.6, "Se": 27.0}}, "ground_state": {"method": "r²SCAN", "program": "our DFT code", "energy_above_hull_meV_per_atom": 4, "magnetic_order": "ferromagnetic", "kind_of_order_is_decided_in_this_method": false}, "notes_on_the_results": {"notes": ["The remaining notes are on the crystal's structure and ground state.", "Its volume ends 8% larger than in the measured structure from which it began, which is beyond the usual error.", "The crystal's relaxation began in space group C2/m with 14 atoms in the primitive cell, and didn't keep that symmetry.", "The magnetic order is undecided, since an order that lay near or below parallel spins in rougher runs has no final run on this structure.", "Calculated moments can open a gap as narrow as this crystal's in one that is really a metal, as r²SCAN's do in TaSe₂, though a real gap may also be wider."]}, "run_times": {"this_property": ["Our DFT code, r²SCAN single point with Bader charges (14 atoms, 432 k-points, spin-polarised): 4.8 min on 16 vCPUs (AMD EPYC)."]}}